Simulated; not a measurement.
{"formula": "Ca2AgIn8", "space_group": "P4/mmm", "property": "electric field gradients and quadrupole couplings", "method": {"name": "r²SCAN", "program": "dft", "known_error": "In our tests on 74 crystals, 83 quadrupole couplings of various elements lay typically 10% from the measured ones, and within 25% four times in five, though small ones can be far off."}, "notes": ["The gradients are for atoms at rest. Vzz is the tensor's principal value of largest size. A coupling is the size of eQVzz/h, for the isotope's tabulated quadrupole moment Q (Stone, IAEA, INDC(NDS)-0833, 2021). A site's number counts its element's sites in the structure's order.", "Spin–orbit coupling is left out, which can move the gradients at and beside In. In our tests it moved some heavy elements' by next to nothing, and Bi's in Bi₂Se₃ by over half."], "caution": "Some of these results are doubtful; see the notes after them.", "values": {"sites": {"Ca": {"Vzz_1e21_V_per_m2": null}, "Ag": {"Vzz_1e21_V_per_m2": 0.1, "asymmetry": 0.0}, "In1": {"Vzz_1e21_V_per_m2": 7.6, "asymmetry": 0.59, "Vzz_axis": "at right angles to c", "isotope": "115In", "quadrupole_coupling_size_MHz": 142, "highest_NQR_line_MHz": 23.0}, "In2": {"Vzz_1e21_V_per_m2": 6.52, "asymmetry": 0.0, "Vzz_axis": "along c", "isotope": "115In", "quadrupole_coupling_size_MHz": 122, "highest_NQR_line_MHz": 20.3}, "In3": {"Vzz_1e21_V_per_m2": 9.58, "asymmetry": 0.22, "Vzz_axis": "at right angles to c", "isotope": "115In", "quadrupole_coupling_size_MHz": 179, "highest_NQR_line_MHz": 29.7}}}, "structure": {"cell": {"a": 4.778, "c": 12.192}, "sites": [["Ca", "2g", 0, 0, 0.3136], ["Ag", "1a", 0, 0, 0], ["In", "2e", 0, 0.5, 0.5], ["In", "2h", 0.5, 0.5, 0.3073], ["In", "4i", 0, 0.5, 0.1304]], "relaxed_in": "r²SCAN", "starting_structure": "a calculated one from the Alexandria database"}, "ground_state": {"method": "r²SCAN", "program": "dft", "energy_above_hull_meV_per_atom": 24, "magnetic_order": "none"}, "notes_on_the_results": {"notes": ["In 10²¹ V/m², Vzz comes out as +0.07 (asymmetry 0.00) at Ca. That isn't given as a value, since it changes much with the k-points.", "At In1, a coarser mesh of k-points changes the gradient by 6%.", "By Löwdin's projections, In1's p orbital along the axis of Vzz holds 0.55 electrons, and the two across it 0.70 each on average; In2's p orbital along the axis of Vzz holds 0.60 electrons, and the two across it 0.72 each on average; In3's p orbital along the axis of Vzz holds 0.55 electrons, and the two across it 0.74 each on average. These counts move charge from anions to cations, so they compare only between sites with like neighbours, and to about 0.03 electron. In our tests an imbalance of under 0.2 electron followed the gradient poorly.", "At Ag, a coarser mesh of k-points may change the gradient by up to a quarter, or by 0.04 × 10²¹ V/m² where it is small."]}, "run_times": {"this_property": ["r²SCAN single point with electric field gradients (11 atoms, 726 k-points): 10 s on 16 vCPUs (AMD EPYC).", "r²SCAN single point with electric field gradients (11 atoms, 324 k-points): 23 s on 4 vCPUs (AMD EPYC).", "r²SCAN single point (11 atoms, 324 k-points): 28 s on 4 vCPUs (AMD EPYC).", "Together these used 6.1 vCPU-minutes."]}}